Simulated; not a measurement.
{"property": "capture of carriers at a defect's level", "host": "anatase TiO₂", "formula": "TiO2", "space_group": "I4_1/amd", "defect": "Ni on a site of Ti", "symbol": "Ni_Ti", "level": "(+1/0)", "series": ["Capture at the levels of Ni_Ti in anatase TiO₂", "Capture at the (+1/0) level of Ni_Ti in anatase TiO₂, alone and with a neighbouring defect", "Capture at the (+1/0) level of defects on a site of Ti in anatase TiO₂", "Capture at the (+1/0) level of Ni on a cation's site, in several hosts"], "method": "Every value is calculated by DFT, and not measured, in our plane-wave PAW DFT code. Each is under its method's name: the screened hybrid HSE06; DD-r²SCAN, which is r²SCAN with a share of 1/ε∞ = 0.166 of unscreened exact exchange; the middle-range hybrid HISS; or plain r²SCAN, whose gap is too narrow. The cell has 162 sites, on r²SCAN's lattice, with one mean-value k-point and smooth cutoffs centred on 510 eV (HSE06 and HISS) and 540 eV (DD-r²SCAN and r²SCAN). Each charge's start came from a search of many sites, shapes and spins in r²SCAN and HSE06. HSE06 relaxed those starts. To find two states that a downhill path joins, one charge's structure is then given the other charge and relaxed. Each method relaxed both states at those spins, and followed each along the line through the minima, with closed shells kept unpolarised. Lower electronic states were searched for at both minima's structures, and not at the other points. The points take a looser SCF tolerance than the default, which moved a test's energy by under 0.2 meV. Where the carrier leaves its orbital on the defect, the difference of the two curves is extended as a straight line. Levels have Kumagai and Oba's correction (Phys. Rev. B 89, 195205), and count from that method's own band edges. The ions beyond the cell are added, as a second vibration that a point charge displaces, to the relaxation energies, Huang–Rhys factors, light, barriers and cross-sections. Cross-sections follow Alkauskas, Yan and Van de Walle (Phys. Rev. B 90, 075202), on each method's anharmonic curves. All take HSE06's electron–phonon coupling with the bands within 26 meV of the edge, uncorrected for the cell's charge, and a point charge's Sommerfeld factor at HSE06's harmonic mean mass. That analysis is by our own code. There is no spin–orbit coupling, dispersion term, vibrational entropy or narrowing of the gap by vibrations.", "lab_check": {"result": "This kind missed most of the marks that were set before it was compared with measurements. Only its levels passed. The figures are HSE06's, mostly for Si, Ge and GaN, and no gate oxide or silicon nitride was checked.", "levels": "Passed in HSE06 and DD-r²SCAN, and missed in the other two. 55 of 57 were found, and missed by 0.13 eV on average (10% of the gap), and by up to 0.67. DD-r²SCAN's missed by 0.13, HISS's by 0.18 and r²SCAN's by 0.28. Differences within a host missed by 0.14 eV, which is 90% of their mean size, though those over 0.2 eV had the right sign in 93% of pairs. The only three in oxides (Ga₂O₃ and ZnO) were all about 0.4 eV too shallow (34 to 71% of their depth). HSE06's gaps of GaN and AlN are 8% too narrow, and the other hybrids' 5 to 16% too wide. Oxides' gaps may be further off.", "relaxation_energies": "Missed. 20 were too large by 0.17 eV on average (53% of the measured mean), as an offset and not a factor, and the other hybrids' were larger still. In GaN about 0.07 eV of that comes from how the measured ones are defined. Changes within a host were good to 28%, and those over 0.1 eV had the right sign in 96% of pairs. Ten phonon energies were 37% too low, largely as they leave out the ions beyond the cell.", "light": "Missed. All 16 energies were too low, by 0.45 eV on average (17%; DD-r²SCAN's missed by 12% and HISS's by 11%) and by up to 1.3 in ZnO, though changes over 0.2 eV within a host all had the right sign. Ten widths in GaN were within 11% on average, but their order was unreliable.", "cross_sections": "Missed badly. 30 of 44 got a value. The 16 that release under three times their relaxation energy were off by a median factor of 10, and by up to 10⁵. The other 14 were off by a median factor of about 6,000, and by up to 10¹⁰ or more, nearly all too low, as were all 7 at attractive centres.", "barriers": "Missed. The cross-sections' own had a value for only 11, which missed by 0.02 eV on average, or as much as their size. Of the 16 classical barriers on the curves, 8 were under 0.1 eV, and the rest were 0.12 to 2.3 eV. So a high barrier or a small cross-section here doesn't show that the real capture is slow."}, "known_error": "A random sample, of 69 levels of 25 defects, was repeated in HSE06 in a cell about twice as large, at one k-point. In gaps over 2 eV the levels moved by 0.3% of the gap on average, the relaxation energies by 1.5% of their mean and the barriers by 5% of theirs. In narrower gaps those were 1.3%, 7% and 27%, the last mostly in a few cases. Cross-sections typically moved under twofold, but at worst by over 10⁵ (in Ge). By the later, fuller set of those repeats, about one in nine distances between the minima, and one in seven Huang–Rhys factors, moved by 10% or more. Searching 26 crossings in all coordinates changed their barriers by about 20% of their mean, and lowered 5 by over 0.1 eV. In a small cell, VASP's HSE06 repeated 172 sums of the two relaxation energies to 0.3% of their mean in the wider gaps, and to 0.5% in the narrower. In one more it ended in another electronic state, and was 55% higher. A barrier that rests on an extended curve is rough. Searching 47 defects again, with three times the random moves, found a state that was over 0.1 eV lower at 5 of their 154 stable charges (3%), all in oxides.", "definitions": "Q is the mass-weighted distance along the straight line from the higher charge's minimum (x = 0) to the lower's (x = 1). A charge's relaxation energy is its energy at the other's structure above its own minimum. Its phonon energy is from the cell's curvature along Q about that minimum, and its Huang–Rhys factor counts the phonons in its relaxation. A barrier on the curves is the least classical energy at which the two states meet, with the carrier at its band's edge. Tunnelling or a crossing off the line can make a real activation energy far lower, and a repulsive centre's field adds to it. Marcus's is (released − λ)²/4λ, for the mean relaxation energy λ, where the two are within twofold. A capture is inverted if it releases more than the final charge's relaxation energy. Light's energies are vertical ones, between the level and that band's edge. They're given where they lie in the gap and both charges keep the carrier on the defect, and don't show that it glows. A width is at half height, for a Gaussian. It takes one vibration along the line for all those in the cell, and so is narrower than they would give wherever soft and stiff ones both take part. A cross-section is for direct capture by many phonons alone, into one final structure, and is the coefficient over √(3kT/m), with the density-of-states mass. It leaves out capture through excited or hydrogen-like states, other vibrations, Auger capture and light, so a real one can be far larger. The carrier is taken to be in its band, though many oxides trap holes by themselves. A host's atom between the sites, with an empty site beside it, has sometimes just swung aside by about 1 Å, with its bonds whole. A small v is a vacancy.", "notes_with_values_in_HSE06_unless_they_name_another_method": ["In this host HSE06 traps a hole with no defect, about 0.51 eV from its band's edge. So a defect binds one only by as much as its level is deeper than that.", "Some of these results are doubtful; see the notes after them."], "band_gap_eV": {"HSE06": 3.68, "DD-r²SCAN": 3.97, "HISS": 4.47, "r²SCAN": 2.52}, "level_above_valence_band_eV": {"HSE06": 0.82, "DD-r²SCAN": 1.03, "HISS": 1.4, "r²SCAN": 0.14}, "distance_between_the_minima_u½Å": {"HSE06": 2.58, "DD-r²SCAN": 2.57, "HISS": 2.63, "r²SCAN": 2.24}, "longest_move_of_an_atom_Å": {"HSE06": 0.28, "DD-r²SCAN": 0.28, "HISS": 0.29, "r²SCAN": 0.24}, "part_of_each_relaxation_energy_from_ions_beyond_the_cell_eV": 0.24, "states": [{"charge": 1, "net_spin_μB": 1, "structure_in_HSE06": "One Ni lies on a 6-fold site of Ti, with 6 O at 1.84 to 1.88 Å.", "relaxation_is_a_rough_one_from_an_extended_curve_in": "HSE06, DD-r²SCAN and r²SCAN", "relaxation_energy_eV": {"HSE06": 1.21, "DD-r²SCAN": 1.24, "HISS": 1.47, "r²SCAN": 0.8}, "phonon_energy_meV": {"HSE06": 34, "DD-r²SCAN": 34, "HISS": 36, "r²SCAN": 32}, "Huang_Rhys_factor": {"HSE06": 31.0, "DD-r²SCAN": 32.0, "HISS": 37.0, "r²SCAN": 20.0}}, {"charge": 0, "net_spin_μB": 0, "structure_in_HSE06": "One Ni lies on a 6-fold site of Ti, with 6 O at 1.85 to 1.89 Å.", "relaxation_energy_eV": {"HSE06": 1.37, "DD-r²SCAN": 1.38, "HISS": 1.48, "r²SCAN": 1.12}, "phonon_energy_meV": {"HSE06": 46, "DD-r²SCAN": 46, "HISS": 47, "r²SCAN": 45}, "Huang_Rhys_factor": {"HSE06": 27.0, "DD-r²SCAN": 27.0, "HISS": 29.0, "r²SCAN": 22.0}}], "electron_capture": {"reaction": "Ni_Ti(+1) + e⁻ → Ni_Ti(0)", "centre": "attractive", "energy_released_eV": {"HSE06": 2.85, "DD-r²SCAN": 2.94, "HISS": 3.07, "r²SCAN": 2.39}, "Marcus's_barrier_eV": {"HSE06": 0.48, "DD-r²SCAN": 0.51, "HISS": 0.43, "r²SCAN": 0.53}, "emitted_light_eV": {"HSE06": 1.48, "DD-r²SCAN": 1.56, "HISS": 1.59, "r²SCAN": 1.26}, "its_width_at_0_K_eV": {"HSE06": 0.57, "DD-r²SCAN": 0.57, "HISS": 0.58, "r²SCAN": 0.55}, "doubts_on_the_cross_section": "The coupling along the line is very weak, as it is where symmetry forbids it, so other vibrations, or a band just past the edge, may carry the capture. An attractive centre often captures much faster through its hydrogen-like states.", "direct_multiphonon_cross_section_at_300_K_cm²": {"HSE06": 1.9e-22, "DD-r²SCAN": 6.9e-23, "HISS": 5.5e-23, "r²SCAN": 2.4e-21}, "its_range_among_the_hybrids_in_decades": 0.5, "in_HSE06": {"coupling_eV_per_u½Å": 0.0017, "coupling_taken_at": "Ni_Ti(+1)", "Sommerfeld_factor_at_300_K": 2.9, "coefficient_at_300_K_cm³_per_s": 2.4e-15, "cross_section_cm²": {"150 K": 4.5e-23, "450 K": 9.1e-22}, "its_activation_energy_near_300_K_eV": 0.09}}, "hole_capture": {"reaction": "Ni_Ti(0) + h⁺ → Ni_Ti(+1)", "centre": "neutral", "energy_released_eV": {"HSE06": 0.82, "DD-r²SCAN": 1.03, "HISS": 1.4, "r²SCAN": 0.14}, "barrier_rests_on_an_extended_curve_in": "HSE06, DD-r²SCAN and r²SCAN", "barrier_on_the_curves_eV": {"HSE06": 0.04, "DD-r²SCAN": 0.01, "HISS": 0.0}, "Marcus's_barrier_eV": {"HSE06": 0.04, "DD-r²SCAN": 0.01, "HISS": 0.0, "r²SCAN": 0.18}, "absorbed_light_that_frees_the_carrier_eV": {"HSE06": 2.19, "DD-r²SCAN": 2.41, "HISS": 2.87, "r²SCAN": 1.26}, "direct_multiphonon_cross_section_at_300_K_cm²": {"HSE06": 3e-15, "DD-r²SCAN": 7e-15, "HISS": 9.2e-15, "r²SCAN": 2.4e-17}, "its_range_among_the_hybrids_in_decades": 0.5, "in_HSE06": {"coupling_eV_per_u½Å": 0.024, "coupling_taken_at": "Ni_Ti(+1)", "Sommerfeld_factor_at_300_K": 1.0, "coefficient_at_300_K_cm³_per_s": 2.9e-08, "cross_section_cm²": {"150 K": 3.8e-15, "450 K": 2.7e-15}, "its_activation_energy_near_300_K_eV": -0.01}}, "agreement_between_methods": {"the_level_lies": {"in the gap's lower half": "HSE06, DD-r²SCAN, HISS and r²SCAN"}, "the_lower_barrier_on_the_curves_is": {"the hole's": "HSE06, DD-r²SCAN, HISS and r²SCAN"}, "the_electron's_capture_is": {"inverted": "HSE06, DD-r²SCAN, HISS and r²SCAN"}, "the_hole's_capture_is": {"not inverted": "HSE06, DD-r²SCAN, HISS and r²SCAN"}, "range_of_λ_among_the_hybrids_as_percent_of_its_mean": 14}, "atoms_in_HSE06": {"orbital_that_takes_the_carrier": "By Löwdin's projections at x = 0.5 and one k-point, which can make like atoms differ, it has 74% on O1 (mostly p), and 2% on the half of the atoms that is furthest from the defect.", "bonds_and_near_distances_that_change_most_Å_from_+1_to_0": ["Ti1–O1 2.395 → 1.986", "Ti2–O1 2.171 → 1.938", "Ti2–O11 1.810 → 1.960", "O10–Ti1 1.861 → 2.001", "O7–Ti3 2.078 → 1.972", "O12–Ti4 1.872 → 1.940"], "columns": "atom | place at x = 0, in Å from the defect's middle | move to x = 1, in Å | moments at x = 0 and 1, in μB | Bader charges likewise", "nearest_atoms": ["Ni1 | 0.00 0.00 0.00 | 0.06 0.00 0.04 | 0.00 0.00 | 1.66 1.67", "O1 | 1.84 0.00 0.12 | 0.07 0.00 0.27 | 0.87 0.00 | -0.64 -1.10", "O2 | -1.80 0.00 0.41 | 0.00 0.00 -0.02 | -0.01 0.00 | -1.10 -1.10", "O3 | -0.06 0.00 -1.84 | 0.11 0.00 0.03 | 0.00 0.00 | -1.07 -1.09", "O4 | 0.11 0.00 1.86 | -0.06 0.00 0.03 | 0.01 0.00 | -1.10 -1.09", "O5 | 0.07 1.85 -0.33 | -0.01 0.01 0.01 | 0.03 0.00 | -1.10 -1.10", "O6 | 0.07 -1.85 -0.33 | -0.01 -0.01 0.01 | 0.03 0.00 | -1.10 -1.10", "Ti1 | 1.94 0.00 2.51 | 0.00 0.00 -0.13 | 0.00 0.00 | 2.43 2.45", "Ti2 | 4.00 0.00 -0.03 | -0.20 0.00 0.02 | 0.00 0.00 | 2.43 2.45", "O7 | 3.75 0.00 1.90 | 0.05 0.00 0.07 | 0.01 0.00 | -1.23 -1.23", "O8 | 3.77 -1.87 -0.38 | 0.06 -0.02 -0.01 | 0.03 0.00 | -1.22 -1.23", "O9 | 3.78 1.87 -0.38 | 0.06 0.03 -0.01 | 0.03 0.00 | -1.22 -1.22", "O10 | 1.92 0.00 4.37 | -0.01 0.00 0.01 | 0.00 0.00 | -1.20 -1.23", "O11 | 5.75 0.00 0.43 | -0.04 0.00 0.02 | 0.00 0.00 | -1.21 -1.22", "Ti3 | 5.75 0.00 2.45 | -0.03 0.00 -0.04 | 0.00 0.00 | 2.45 2.45", "O12 | 9.52 0.01 0.46 | -0.02 0.00 0.00 | 0.00 0.00 | -1.22 -1.23", "Ti4 | 7.70 0.01 0.01 | -0.09 0.00 0.01 | 0.00 0.00 | 2.45 2.45"]}, "curves_in_HSE06": {"columns": "x | Q in u½Å | the cell's energy in eV above its own minimum, of Ni_Ti(+1) | of Ni_Ti(0). Brackets mark a point that the curve leaves out, as one charge's electrons are changing their state there or before it, and a dash one that wasn't obtained.", "points": ["-1.60 | -4.14 | 2.637 | 5.896", "-1.22 | -3.14 | 1.429 | 4.331", "-0.81 | -2.10 | 0.612 | 3.043", "-0.39 | -1.00 | 0.136 | 1.946", "0.00 | 0.00 | 0.000 | 1.125", "0.25 | 0.64 | 0.057 | 0.687", "0.50 | 1.29 | 0.233 | 0.334", "0.75 | 1.93 | 0.529 | 0.092", "1.00 | 2.58 | (0.857) | 0.000", "1.32 | 3.39 | (1.055) | 0.189", "1.55 | 4.00 | – | 0.641", "1.78 | 4.59 | – | 1.446", "1.99 | 5.14 | – | 2.656"]}, "host_crystal": {"primitive_cell_Å": ["-3.7775 0.0000 0.0000", "0.0000 -3.7775 0.0000", "1.8888 1.8888 4.7904"], "supercell_matrix": [[2, -1, 2], [1, -2, -2], [4, 1, 1]], "nearest_image_Å": 12.8, "means_over_directions_in_r²SCAN": {"optical_permittivity": 6.02, "static_permittivity": 47.8, "mean_longitudinal_optical_phonon_meV": 100}, "masses_of_one_band_and_valley_in_HSE06": {"electron": {"density_of_states": 0.86, "harmonic_mean": 0.61}, "hole": {"density_of_states": 1.5, "harmonic_mean": 1.4}}}, "notes_on_the_results": {"notes_with_values_in_HSE06_unless_they_name_another_method": ["The search for starts, in HSE06 or r²SCAN, met a state well under its own lowest Ni_Ti(+1), at this charge or another, in which the host had rearranged further or another defect had formed. That state wasn't taken as a start.", "The search for starts, in HSE06 or r²SCAN, met a state well under its own lowest Ni_Ti(0), at this charge or another, in which the host had rearranged further or another defect had formed. That state wasn't taken as a start.", "At the other charge's structure Ni_Ti(0) has a lower electronic state than the one whose values are given: by 0.05 eV in HSE06 (net spin 2 μB), 0.12 eV in DD-r²SCAN (net spin 2 μB) and 0.40 eV in HISS (net spin 2 μB).", "With no defect, this host traps two holes in HSE06 as an O–O bond, and this level is little deeper than that, if at all. "]}, "run_times": ["HSE06 relaxation and search for lower electronic states in our DFT code, 3 runs (162 atoms): 34 to 52 s each on one H100.", "HSE06 in our DFT code: both charges' relaxations, the points of both curves, and the searches for lower electronic states (162 atoms): 313 s on one H100.", "HSE06 relaxation of the perfect supercell, and band edges in the primitive cell, in our DFT code (162 atoms): 15 s on one H100.", "HSE06 electron–phonon couplings with the band edges in our DFT code (162 atoms): 190 s on one H100.", "DD-r²SCAN in our DFT code: both charges' relaxations, the points of both curves, and the searches for lower electronic states (162 atoms): 453 s on one H100.", "DD-r²SCAN relaxation of the perfect supercell, and band edges in the primitive cell, in our DFT code (162 atoms): 18 s on one H100.", "HISS in our DFT code: both charges' relaxations, the points of both curves, and the searches for lower electronic states (162 atoms): 533 s on one H100.", "HISS relaxation of the perfect supercell, and band edges in the primitive cell, in our DFT code (162 atoms): 43 s on one H100.", "r²SCAN in our DFT code: both charges' relaxations, the points of both curves, and the searches for lower electronic states (162 atoms): 1,646 s on 32 vCPUs (AMD EPYC 9755).", "r²SCAN relaxation of the perfect supercell, and band edges in the primitive cell, in our DFT code (162 atoms): 27 s on 32 vCPUs (AMD EPYC 9755)."]}